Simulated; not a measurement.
{"formula": "LaTi2O5", "space_group": "Pmmn", "property": "lattice thermal conductivity", "of": {"temperature_K": 300}, "method": {"name": "harmonic phonons by finite displacements in r²SCAN+U", "program": "Our DFT code for the forces and phonopy 4.13 for the interpolation, with our own scripts for the force constants and sums", "known_error": "In our tests of r²SCAN, 11 of 136 crystals with a measured structure had an imaginary mode, and in 7 crystals whose lowest mode was at 20i to 73i cm⁻¹, VASP's lay within 9 cm⁻¹ of it."}, "notes": ["Its magnetic state has less symmetry than its space group, as has any distortion that comes with it, which can split modes, and where it makes two kinds of one named point, the softer is listed.", "The electrons are smeared by 0.15 eV, which weakens any anomaly that comes from the Fermi surface.", "r²SCAN can invent an imaginary mode in a magnetic metal: in our test it gave a stable ferromagnet (hcp Co) a large one, in two programs.", "The k-points can move a metal's low modes far: in our tests a denser mesh raised one by half in one metal, and made a large imaginary one real in another.", "The spectrum is that of this magnetic state, and weak moments that the real metal lacks could hide an instability.", "Wavevectors q are in the reciprocal axes of the conventional cell.", "The remaining notes are on the crystal's structure and ground state.", "r²SCAN+U can choose the wrong magnetic order, or give one to a crystal that really has none.", "A U can give moments to a compound with one d electron that really has none, as it does the metal SrVO₃, and VO₂, whose ions really pair."], "caution": "Some of these results are doubtful; see the notes after them.", "values": {"conductivity_W_per_m_K": null}, "structure": {"origin_choice": 2, "cell": {"a": 3.753, "b": 11.694, "c": 4.918}, "sites": [["La", "2a", 0.25, 0.25, 0.1422], ["Ti", "4e", 0.25, 0.5931, 0.389], ["O", "2b", 0.25, 0.75, 0.5261], ["O", "4e", 0.25, 0.0783, 0.4719], ["O", "4e", 0.25, 0.6258, 0.0365]], "relaxed_in": "r²SCAN+U (U = 1.4 eV on Ti)", "starting_structure": "a calculated one from the Alexandria database"}, "ground_state": {"method": "r²SCAN+U", "program": "our DFT code", "energy_above_hull_meV_per_atom": 78, "magnetic_order": "antiferromagnetic"}, "notes_on_the_results": {"notes": ["No conductivity was calculated, since the Boltzmann equation needs every phonon to be real.", "The imaginary modes weren't calculated again with more k-points, although too few can make one where the bands are steep.", "There are imaginary modes at 8 of the 8 wavevectors that were calculated. The lowest calculated mode is 1232i cm⁻¹ at q = (1/2, 0, 0). It has 95% of its kinetic energy on O. O moves furthest. So the crystal, as calculated, would distort at 0 K.", "With a Hubbard U, so large an imaginary mode probably means that the electrons' calculated state is itself unstable, or nearly so, to an order of charges or orbitals that its cell or symmetry leaves out. It then doesn't show that the real crystal distorts. So none of its frequencies counts as a value.", "The remaining notes are on the crystal's structure and ground state.", "The crystal lies 78 meV per atom above another structure of this formula, one built by analogy with a form of LaMn₂O₅, in space group Pba2.", "The crystal comes out as a metal with its U, which suits insulators: a U favours moments, and an order of charges or orbitals that would open a gap can be missed."]}, "run_times": {"this_property": ["Our DFT code, r²SCAN+U single point, 114 runs (spin-polarised): from 33 s (32 atoms, 96 k-points) to 7.1 min (64 atoms, 48 k-points) on 16 vCPUs (AMD EPYC), summing to 7.2 h.", "phonopy, phonon spectrum and thermal properties from given force constants (16 atoms): 4 s on 4 vCPUs (AMD EPYC).", "phonopy, phonon density of states from given force constants (16 atoms): 3 s on 4 vCPUs (AMD EPYC).", "Together these used 115 vCPU-hours."]}}